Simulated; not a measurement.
{"formula": "HfGa2Al8", "space_group": "Immm", "property": "optical response and colour of a metal", "method": {"name": "r²SCAN", "program": "dft", "known_error": "In our tests on 21 metals, its reflectance near 633 nm missed the measured one by 4 percentage points in the median, but by 19 to 28 in copper, TiN and AuAl₂, and in an earlier test by 38 in VN."}, "notes": ["The spectrum is that of independent particles, without local fields or spin–orbit coupling. The free electrons' damping isn't calculated, but taken as 0.1 eV. The transitions between bands are smeared by 0.1 eV, and their lifetimes, which would smooth peaks and dips, are left out.", "A reflectance is a flat surface's at normal incidence, and the colour is that of its mirror reflection in daylight. They and ε are means over polarisations. The film is free-standing and has that mean ε, and the sunlight is AM1.5G. The sphere is far smaller than the wavelength, and a value for a range is a mean over photon energy. The dip is the lowest clear local minimum from 390 to 750 nm, and its place is only rough.", "The lowest plasmon is taken as the first energy at which ε₁ rises through zero with an ε₂ under 2, or under 5 if that zero is sharp. The strongest peak of energy loss can lie far higher. Over 8 eV ε₁ often grazes zero, so the plasmon can be many eV wide, and another zero could have counted. Its energy hasn't been tested against measurement."], "structure": {"cell": {"a": 3.872, "b": 8.157, "c": 12.142}, "sites": [["Hf", "2a", 0, 0, 0], ["Ga", "4i", 0, 0, 0.3608], ["Al", "4h", 0, 0.2473, 0.5], ["Al", "4j", 0.5, 0, 0.1781], ["Al", "8l", 0, 0.2513, 0.1662]], "relaxed_in": "r²SCAN", "starting_structure": "a calculated one from the Alexandria database"}, "values": {"unscreened_plasma_energy_of_free_electrons_eV": 5.58, "polarisation_of_plasmon_and_onset": "none, as they are those of the mean ε", "lowest_plasmon_eV": 15.32, "interband_onset_eV": null, "reflectance_percent": {"450 nm": 68, "550 nm": 69, "633 nm": 68, "650 nm": 69}, "permittivity_at_633_nm": {"ε1": -11, "ε2": 36}, "dip_in_reflectance": {"wavelength_nm": 470, "reflectance_percent": 67}, "interband_ε2": {"0.5 eV": 111, "0.75 eV": 94, "1 eV": 64, "1.25 eV": 51, "1.5 eV": 43, "2 eV": 35, "3 eV": 23, "5 eV": 5.4}, "plasmonic_quality_−ε1/ε2_at_633_nm": 0.32, "colour_CIELAB": {"L*": 86, "a*": 0, "b*": 1, "C*": 1}, "sunlight_absorbed_by_an_opaque_piece_percent": 28, "daylight_through_a_10_nm_film_percent": 12, "width_of_hyperbolic_range_eV": 0.0, "absorption_of_a_small_sphere_in_water_um2_per_um3": {"400 to 700 nm": 8.2, "700 to 1350 nm": 2.8}, "mean_interband_ε2_from_800_to_2500_nm": 70}, "ground_state": {"method": "r²SCAN", "program": "dft", "energy_above_hull_meV_per_atom": 67, "magnetic_order": "none"}, "notes_on_the_results": {"notes": ["The free electrons' plasma energy is 5.58 eV (5.6 along a, 5.5 along b and 5.6 along c). With the transitions between bands, the lowest plasmon lies at 15.32 eV, where the mean ε₁ rises through zero and ε₂, with the free electrons' part, is 0.17.", "The mean ε₂ of the transitions between bands is already over 1 at 0.3 eV, the lowest energy that is looked at, so no onset is given. A clear window, in which it stays under 1 just above the plasmon, is looked for only where the plasmon lies under 5 eV.", "At 633 nm, depending on the polarisation, it reflects 64% along a, 70% along b and 71% along c, a contrast of 7 points.", "The absorption of a small sphere of it in water has no strong, clear peak between 0.5 and 5 eV, but rises to 44 μm² per μm³ by 5 eV. The sphere's plasmon needs ε₁ near −3.5 and a small ε₂."]}, "run_times": {"this_property": ["r²SCAN single point with independent-particle optics (11 atoms, 324 k-points, 162-point k-mesh for the optics, 103 bands, k·p interpolation between the k-points): 91 s on 4 vCPUs (AMD EPYC)."]}}